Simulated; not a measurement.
{"formula": "MgHgSi2As4", "space_group": "I-4", "property": "electronic permittivity and Born charges", "method": {"name": "HSE06 perturbation theory, with the ions held, on the structure from r²SCAN", "program": "dft", "known_error": "In our tests of HSE06 on 19 crystals without moments, the electronic permittivity was typically 2% from the measured one, and at worst 35% too low."}, "notes": ["The indices and the reflectance, at normal incidence, hold well below the gap and above the vibrations, and the polarisability is by Clausius and Mossotti's relation. A single permittivity is a mean over directions, and the single index and the reflectance follow from the mean electronic permittivity. The principal indices are listed lowest first, and the birefringence is their spread.", "Tensors have x along a and y in the plane of a and b, and a Born tensor is that of the atom at its site's listed position, with a row for each direction of the field. An element's sites are numbered in the structure's order.", "The structure's stability wasn't tested in HSE06.", "The values leave out spin–orbit coupling."], "caution": "Some of these results are doubtful; see the notes after them.", "structure": {"cell": {"a": 5.901, "c": 10.878}, "sites": [["Mg", "2a", 0, 0, 0], ["Hg", "2c", 0, 0.5, 0.25], ["Si", "2b", 0, 0, 0.5], ["Si", "2d", 0, 0.5, 0.75], ["As", "8g", 0.2115, 0.2543, 0.6225]], "relaxed_in": "r²SCAN", "starting_structure": "a calculated one from the Open Quantum Materials Database"}, "values": {"electronic_permittivity": 10.8, "refractive_index": 3.28, "principal_refractive_indices": [3.241, 3.301, 3.301], "birefringence": 0.06, "reflectance_below_the_gap": 0.284, "electronic_polarisability_Å3_per_formula_unit": 34.6, "electronic_permittivity_tensor": [[10.9, 0, 0], [0, 10.9, 0], [0, 0, 10.5]], "born_charges_e": [{"site": "Mg", "mean": 1.94, "tensor": [[2.07, 0.04, 0], [-0.04, 2.07, 0], [0, 0, 1.68]]}, {"site": "Hg", "mean": 2.47, "tensor": [[2.72, -0.04, 0], [0.04, 2.72, 0], [0, 0, 1.99]]}, {"site": "Si1", "mean": 2.01, "tensor": [[1.77, 0.13, 0], [-0.13, 1.77, 0], [0, 0, 2.49]]}, {"site": "Si2", "mean": 1.91, "tensor": [[2.07, 0.52, 0], [-0.52, 2.07, 0], [0, 0, 1.58]]}, {"site": "As", "mean": -2.08, "tensor": [[-2.12, -0.05, 0.15], [0.28, -2.19, -0.14], [-0.05, -0.01, -1.94]]}]}, "ground_state": {"method": "r²SCAN", "program": "dft", "energy_above_hull_meV_per_atom": 17, "magnetic_order": "none"}, "notes_on_the_results": {"notes": ["Where the gap without exact exchange is narrow or closed, as it is here, HSE06's electronic permittivity can be far off.", "The remaining notes are on the crystal's structure and ground state.", "Without spin–orbit coupling, a narrow gap in r²SCAN of a compound of Sb, Te, Hg or Tl can be too wide as well as too narrow."]}, "run_times": {"this_property": ["HSE06 single point (8 atoms, 4×4×4 k-mesh): 19 s on 16 vCPUs (AMD EPYC).", "HSE06 DFPT permittivity and Born charges with their ground state (8 atoms, 4×4×4 k-mesh, 8×8×8 non-uniform k-mesh for the field's response in a reduced basis, 2×2×2 k-mesh for the exact exchange in that response): 7.8 min on 32 vCPUs (AMD EPYC).", "Together these used 4.3 vCPU-hours."]}}